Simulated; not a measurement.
{"formula": "Pt3Si", "space_group": "P2_1/m", "property": "optical response and colour of a metal", "method": {"name": "r²SCAN", "program": "dft", "known_error": "In our tests on 21 metals, its reflectance near 633 nm missed the measured one by 4 percentage points in the median, but by 19 to 28 in copper, TiN and AuAl₂, and in an earlier test by 38 in VN."}, "notes": ["The spectrum is that of independent particles, without local fields or spin–orbit coupling. The free electrons' damping isn't calculated, but taken as 0.1 eV. The transitions between bands are smeared by 0.1 eV, and their lifetimes, which would smooth peaks and dips, are left out.", "A reflectance is a flat surface's at normal incidence, and the colour is that of its mirror reflection in daylight. They and ε are means over polarisations. The film is free-standing and has that mean ε, and the sunlight is AM1.5G. The sphere is far smaller than the wavelength, and a value for a range is a mean over photon energy.", "The lowest plasmon is taken as the first energy at which ε₁ rises through zero with an ε₂ under 2, or under 5 if that zero is sharp. The strongest peak of energy loss can lie far higher. Over 8 eV ε₁ often grazes zero, so the plasmon can be many eV wide, and another zero could have counted. Its energy hasn't been tested against measurement."], "caution": "The crystal's structure or ground state is in some doubt; see the notes after the results.", "values": {"unscreened_plasma_energy_of_free_electrons_eV": 4.6, "least_unscreened_plasma_energy_over_polarisations_eV": 3.83, "polarisation_of_plasmon_and_onset": "in the direction in which the crystal conducts best", "lowest_plasmon_eV": 22.74, "interband_onset_eV": null, "reflectance_percent": {"450 nm": 49, "550 nm": 54, "633 nm": 58, "650 nm": 59}, "permittivity_at_633_nm": {"ε1": -4.3, "ε2": 21}, "interband_ε2": {"0.5 eV": 64, "0.75 eV": 51, "1 eV": 35, "1.25 eV": 28, "1.5 eV": 26, "2 eV": 20, "3 eV": 11, "5 eV": 8.5}, "plasmonic_quality_−ε1/ε2_at_633_nm": 0.21, "colour_CIELAB": {"L*": 79, "a*": 1, "b*": 6, "C*": 6}, "sunlight_absorbed_by_an_opaque_piece_percent": 40, "daylight_through_a_10_nm_film_percent": 26, "width_of_hyperbolic_range_eV": 0.0, "absorption_of_a_small_sphere_in_water_um2_per_um3": {"400 to 700 nm": 17, "700 to 1350 nm": 5.0}, "mean_interband_ε2_from_800_to_2500_nm": 39}, "structure": {"cell": {"a": 5.524, "b": 3.6, "c": 6.224, "beta": 104}, "sites": [["Pt", "2e", 0.0712, 0.25, 0.3108], ["Pt", "2e", 0.281, 0.25, 0.9343], ["Pt", "2e", 0.6096, 0.25, 0.3793], ["Si", "2e", 0.6856, 0.25, 0.7939]], "relaxed_in": "r²SCAN", "starting_structure": "a calculated one from the Alexandria database"}, "ground_state": {"method": "r²SCAN", "program": "dft", "energy_above_hull_meV_per_atom": 121, "magnetic_order": "none"}, "notes_on_the_results": {"notes": ["The free electrons' plasma energy is 4.60 eV (5.3 at 25° from c, 4.5 along b and 3.8 at 11° from a). The plasmon is given for light polarised in the direction in which the crystal conducts best. That polarisation's ε₁ first rises through zero at 3.50 eV, but with an ε₂ of 9.4 that is too damped to count as a plasmon. The lowest zero that is sharp, or has little loss, is the plasmon at 22.74 eV.", "For light polarised in the direction in which the crystal conducts best, the ε₂ of the transitions between bands is already over 1 at 0.3 eV, the lowest energy that is looked at, so no onset is given. A clear window, in which it stays under 1 just above the plasmon, is looked for only where the plasmon lies under 5 eV.", "At 633 nm, depending on the polarisation, the reflectance runs from 56 to 61%, a contrast of 6 points by the unrounded values.", "The absorption of a small sphere of it in water has no strong, clear peak between 0.5 and 5 eV, but rises to 49 μm² per μm³ by 5 eV. The sphere's plasmon needs ε₁ near −3.5 and a small ε₂.", "From 2.46 eV to 3.52 eV, ε₁ is negative for one polarisation and positive for another, and that is the widest of several such stretches. But to count as hyperbolic it has to be larger in size than ε₂ in both, and no such range is 0.05 eV wide. Within that stretch it comes nearest at 3.20 eV, where ε is −1.8 + 9.7i at 50° from c and 2.0 + 10i along b.", "The remaining notes are on the crystal's structure and ground state.", "Another structure of this formula, one from the Materials Project in space group Pnma, lies 50 meV per atom below the crystal."]}, "run_times": {"this_property": ["r²SCAN single point with independent-particle optics (8 atoms, 480 k-points, 240-point k-mesh for the optics, 128 bands, k·p interpolation between the k-points): 1.8 min on 4 vCPUs (AMD EPYC)."]}}